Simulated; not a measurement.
{"formula": "Cs2PtC2", "space_group": "P-3m1", "property": "point defect", "of": {"defect": "interstitial H"}, "method": {"name": "HSE06 supercell at one k-point, with the atoms held where r²SCAN left them after a search in PBEsol, and corrected for its size", "program": "VASP 6.6.1, with our DFT code for the band gap and the permittivities, and pydefect 0.10.1 for the correction", "known_error": "Hydrogen's levels were 0.09 eV from measured ones on average in eight semiconductors."}, "notes": ["Charges from +1 to −1 were calculated, in a supercell of 50 atoms whose images lie 11.4 Å apart. There, at one mean-value k-point, away from Γ, VASP relaxed eight defect structures with PBEsol, and then, with r²SCAN, the best at each charge that the defect held. A relaxation stops, often at its first step in the second functional, once it is predicted to gain under 4 meV more in the first or 8 meV in the second, and that gain is counted. One that runs out of steps may have up to 50 meV left. The size correction (after Kumagai and Oba) uses a static permittivity of 7 to 27 by axis.", "Only its likeliest places were calculated, so a lower one may have been missed. Only the nearest neighbours are listed, so longer bonds may be left out.", "The remaining notes are on the crystal's structure and ground state.", "In an intermetallic compound, boride, carbide or silicide of a transition metal, the gap in r²SCAN can be too wide as well as too narrow.", "With spin–orbit coupling a gap in r²SCAN is usually too narrow, so it needn't be nearer the real one than the gap without."], "values": {"host_band_gap_eV": 1.93, "stable_charges": [1, 0, -1], "transition_levels": [{"charges": "+1/0", "above_valence_band_eV": 0.49, "below_conduction_band_eV": 1.44}, {"charges": "0/-1", "above_valence_band_eV": 1.31, "below_conduction_band_eV": 0.62}]}, "structure": {"cell": {"a": 5.69, "c": 5.216}, "sites": [["Cs", "2d", "1/3", "2/3", 0.2757], ["Pt", "1a", 0, 0, 0], ["C", "2c", 0, 0, 0.3786]], "relaxed_in": "r²SCAN", "starting_structure": "a measured one from the Crystallography Open Database"}, "ground_state": {"method": "r²SCAN", "program": "our DFT code", "energy_above_hull_meV_per_atom": 0, "magnetic_order": "none"}, "notes_on_the_results": {"notes": ["VASP then ran HSE06 on three of the defect's structures and on the perfect cell, with the atoms held. Those are the states that were stable in r²SCAN or might become so, and the hybrid hasn't tested any other charge. The valence-band top is the perfect cell's highest level, moved by r²SCAN's step from its k-point to the true top, and the gap of 1.9 eV is HSE06's by our DFT code. These values leave out spin–orbit coupling, which narrows the ground state's gap by 0.41 eV.", "As the Fermi level rises through the gap, the defect's charge goes from +1 to 0, then −1. (+1/0) lies 0.49 eV above the valence-band top and 1.44 eV below the conduction-band bottom. (0/−1) lies 1.31 eV above the valence-band top and 0.62 eV below the conduction-band bottom.", "Counting from the valence-band top, the study from r²SCAN's energies, in the same gap, has (+1/0) at 0.50 eV; (0/−1) at 1.32 eV.", "At a charge of +1, it has 1 C at 1.22 Å. At a charge of 0, with one unpaired electron and 54% of the atoms' spin on one Pt, it has 1 Pt at 1.65 Å. At a charge of −1, it has 5 Cs at 2.75 to 2.99 Å."]}, "run_times": {"this_property": ["Our DFT code, r²SCAN single point, 2 runs (5 atoms): 7 s (80 k-points) and 7 s (336 k-points) on 4 vCPUs (AMD EPYC).", "Our DFT code, HSE06 single point with band energies (5 atoms, 5×5×5 k-mesh, bands at 8 k-points): 74 s on 16 vCPUs (Intel Xeon).", "Our DFT code, r²SCAN single point with band energies (5 atoms, 150 k-points, bands at 4 k-points): 7 s on 4 vCPUs (Intel Xeon).", "Our DFT code, r²SCAN DFPT Γ-point phonons, permittivity and Born charges with their ground state (5 atoms, 180 k-points, 9×9×9 k-mesh for the density and further k-points of its own for the field's response): 30 s on 16 vCPUs (AMD EPYC).", "Our DFT code, r²SCAN DFPT Γ-point phonons with their ground state (5 atoms, 750 k-points): 24 s on 16 vCPUs (AMD EPYC).", "pydefect, finite-size charge corrections, 10 runs: 2 to 4 s each on 4 vCPUs, summing to 27 s.", "Its runs, timed or not, include those on the perfect crystal, and the semilocal search for the defect's structures."]}}